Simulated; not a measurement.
{"fragment": "Al(CH3)2Cl", "formula": "AlC2H6Cl", "face": "CoAl(110)", "about": "Part of a network of reactions for the thermal atomic layer deposition of CoAl on itself. The slab was cut from the crystal at rev-vdW-DF2's lattice (a = 2.839 Å), and is 6.2 Å thick, with its lowest 50% of atoms held and Al and Co outermost. It's the face that NiAl and RhAl have lowest in rev-vdW-DF2, and its surface energy is 5% above that of CoAl's own lowest, (210), at the middle of the film's range of chemical potentials. In rev-vdW-DF2's tests of this slab with Cl, CO and an adatom, a finer k-mesh than the energies' moved an energy of adsorption by up to 0.02 eV (0.8%), a wider cell (where the site was the same) by 0.006 eV (0.3%), and more held layers by 0.04 eV (1.9%), where the percentages are of those energies' mean size. The clean slab has no moment in rev-vdW-DF2, but r²SCAN+rVV10 has a magnetic state that is 41 meV an atom lower, which isn't used.", "method": "Plane-wave PAW DFT. rev-vdW-DF2 made the structures and vibrations, from starts that learned potentials proposed, and r²SCAN+rVV10, optB88-vdW and RPBE are single points on those structures. optB88-vdW is close kin to rev-vdW-DF2, so their agreement shows little, and RPBE has no dispersion, so it binds large fragments too weakly. A star marks what is adsorbed. Each fragment is alone in its cell on a clean face, where a film that grows is crowded and rough. Energies are electronic, with no zero-point energy unless they say so. The slab is Al32Co32, with its lowest 32 atoms held, in a cell of 0.91 nm² by 25 Å, with a dipole correction. Its k-mesh is 2×2 shifted for structures and 3×3 shifted for energies, which are extrapolated from a Gaussian smearing of 0.2 eV. Each energy had a search for lower electronic states. rev-vdW-DF2's also tested for a magnet, and the other methods have spin only where it found one. Free molecules and solids were relaxed in rev-vdW-DF2 too, in cells and meshes of their own, and each method has one cutoff for them and the slab. Atoms count as bonded within 1.22 times the sum of their covalent radii plus 0.1 Å, and hollows of different stacking aren't told apart. Wavenumbers are with the slab held still, so by the reduced mass the stretch of a bond to one of its atoms is too low, by up to about half where that atom is much the lighter.", "search": "The learned potential PET-MAD relaxed 112 starts, which were made by bringing the free molecule down onto the face, and as that could put its centre on the slab, 48 more that were docked. It then tried 64 changes to the lowest. Another learned potential relaxed 144 more starts. DFT relaxed 5 of the proposed structures.", "known_errors": ["Against 9 binding energies of H, O and small molecules on Ru, Rh and Ir, derived from measurements, the mean absolute error was 0.33 eV (29% of the mean size) in rev-vdW-DF2, 0.49 (43%) in r²SCAN+rVV10, 0.33 (29%) in optB88-vdW and 0.29 (25%) in RPBE. In rev-vdW-DF2, all of them were too strong. RPBE's error is mostly that of NH₃ and two alkanes, which it binds too weakly or not at all. In rev-vdW-DF2, 7 differences between them of over 0.2 eV (0.61 on average) were 25% off, and 100% had the right sign. So rev-vdW-DF2 missed our pass mark (0.2 eV and 25%, with differences under 50% off and 85% right in sign). Trends between faces are barely tested. No measured case had a halogen, a precursor or a large ligand, or was on Mo or a compound.", "In all 26 whole reactions that were checked against tabulated enthalpies (of metal halides, carbonyls and RuO₄), all four methods put the way from the gaseous precursor to the film too far uphill, by a mean 1.6 to 1.9 eV a molecule (47% to 57% of the mean size). Their spread doesn't show this error, and how it's shared among the steps is unknown.", "A random 75 early fragments were searched again, about three times as hard and from another seed. In rev-vdW-DF2 that found a state over 0.1 eV lower (3% of a mean formation energy) in 6 of them, by at most 0.8 eV. The larger ones among them had had about 50 to 65 starts on PET-MAD, where later ones have 112."], "first_starts_that_became_something_else_on_PET-MAD": {"Al(CH3)2* + Cl*": 19, "Al(CH3)* + CH3* + Cl*": 12}, "adsorption_energy_eV": {"reaction": "Al(CH3)2Cl(g) → Al(CH3)2Cl*", "rev-vdW-DF2": -1.55, "r²SCAN+rVV10": -1.72, "optB88-vdW": -1.54, "RPBE": -0.54, "range": "1.18 eV, 88% of their mean size (0.18 eV without RPBE)", "signs": "agree"}, "formation_energy_eV": {"reaction": "Al(solid) + 2 CH4(g) + HCl(g) → Al(CH3)2Cl* + 1.5 H2(g)", "rev-vdW-DF2": -1.41, "r²SCAN+rVV10": -1.5, "optB88-vdW": -1.61, "RPBE": -0.29, "range": "1.32 eV, 110% of their mean size (0.20 eV without RPBE)", "signs": "agree"}, "desorption": {"about": "Whole, by detailed balance with an ideal gas, assuming that every collision sticks with no barrier, on 15 sites a nm². It may react sooner. The adsorbate's atoms vibrate harmonically on a rigid slab, with imaginary modes and those under 50 cm⁻¹ raised to that, which understates the entropy of what is loosely bound.", "°C": [200, 300, 400], "rev-vdW-DF2_zero_point_change_on_adsorbing_eV": 0.01, "free_energy_of_adsorption_at_10_Pa_eV": {"rev-vdW-DF2": [-0.23, 0.03, 0.29], "r²SCAN+rVV10": [-0.4, -0.14, 0.12], "optB88-vdW": [-0.22, 0.04, 0.3], "RPBE": [0.78, 1.05, 1.31]}, "log10_rate_constant_per_s": {"rev-vdW-DF2": [1.4, 4.2, 6.0], "r²SCAN+rVV10": [-0.4, 2.7, 4.8], "optB88-vdW": [1.6, 4.3, 6.1], "RPBE": [12.2, 13.1, 13.6], "range": [12.6, 10.4, 8.8], "range_without_RPBE": [2.0, 1.6, 1.3]}}, "in_rev-vdW-DF2": {"bonded": "Al to 2 Al and 2 Co; Cl to 1 Co", "bonds_to_the_slab_Å": {"Al1–Co(s)": [2.53, 2.91], "Al1–Al(s)": [3.02, 3.03], "Cl10–Co(s)": [2.3]}, "own_bonds_Å": {"Al1–C2": 1.99, "Al1–C6": 1.99, "Al1–Cl10": 2.41}, "bader_charge_e": -0.03, "bader_charges_e": {"Al1": 2.09, "C2": -0.69, "C6": -0.7, "Cl10": -0.69}, "work_function_eV": {"clean": 5.0, "with_it": 5.11}, "d_band_centre_of_the_bonded_atoms_when_clean_eV": -0.72, "largest_move_of_a_slab_atom_Å": 0.15, "wavenumbers_cm-1": "27 35 53 117 130 131 136 151 157 179 221 247 538 563 613 637 653 692 1157 1166 1382 1385 1389 1392 2906 2909 2983 2983 2988 2990", "poses_and_their_eV_above_it_on_the_structures_mesh": [["Al to 2 Al and 2 Co; Cl to 1 Co", 0.0], ["Al to 1 Al and 2 Co; C to 1 Co; Cl to 1 Co", 0.18]], "structure_Å": "Al1 0.00 0.00 2.16; C2 1.18 -1.25 3.16; H3 0.72 -2.25 3.21; H4 2.20 -1.38 2.75; H5 1.29 -0.86 4.19; C6 -1.57 0.71 3.15; H7 -2.03 1.63 2.74; H8 -2.37 -0.05 3.21; H9 -1.24 0.94 4.18; Cl10 1.40 1.97 2.18; Al(s) -1.42 1.49 -0.04; Al(s) 1.89 -0.85 -0.04; Co(s) 1.09 1.53 -0.06; Co(s) -0.58 -0.82 -0.16"}, "doubts": ["Some of these results are doubtful; see the notes after them."], "notes_on_the_results": {"doubts": ["In DFT 1 of its 5 starts didn't stay whole, and the lowest of those became Al(CH3)Cl* + CH3*, so this minimum may be a high and short-lived one, whose energy is no guide to how strongly the face binds it."]}, "run_times": ["a search for a fragment's poses with the learned potential PET-MAD (74 atoms): 1,308 s on 16 vCPUs (AMD EPYC).", "relaxations with a learned potential, and not DFT (74 atoms): 28 s on one shared H100.", "rev-vdW-DF2 relaxation of a slab, 6 runs (64 to 74 atoms): 17 to 250 s each on 16 vCPUs (AMD EPYC).", "rev-vdW-DF2 single point on a slab, with a search for lower electronic states, 3 runs (64 to 74 atoms): 11 to 384 s each on 16 vCPUs (AMD EPYC).", "r²SCAN+rVV10 single point on a slab, with a search for lower electronic states, 2 runs (64 to 74 atoms): 66 to 144 s each on 16 vCPUs (AMD EPYC).", "optB88-vdW single point on a slab, with a search for lower electronic states, 2 runs (64 to 74 atoms): 23 to 55 s each on 16 vCPUs (AMD EPYC).", "RPBE single point on a slab, with a search for lower electronic states, 2 runs (64 to 74 atoms): 18 to 38 s each on 16 vCPUs (AMD EPYC).", "rev-vdW-DF2 force constants of an adsorbate by finite differences in the DFT code, 2 runs (74 atoms): 336 to 386 s each on 16 vCPUs (AMD EPYC)."]}